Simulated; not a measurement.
{"formula": "BaAuTeF", "space_group": "P4/nmm", "property": "Seebeck coefficient against doping and temperature", "of": {"carriers": "electrons"}, "method": {"name": "Boltzmann equation at a constant relaxation time, on r²SCAN's bands with spin–orbit coupling and without rVV10", "program": "The DFT code and BoltzTraP2 26.3.1", "known_error": "In our tests on 18 doped crystals with gaps under 1 eV in r²SCAN, it missed 76 measured coefficients by 24 μV/K in the median, and nine in ten by under 100. Our checks add no k-points between the lines that a note describes, so a value can occasionally be off by several times what they show, above all where many bands cross near an edge, as in a supercell."}, "notes": ["Each mass is that of one parabolic band with as many electrons and the same conductivity or Seebeck coefficient. Those are of the electrons alone, and count the undoped crystal's own among them.", "While one sign of carrier conducts, the coefficient depends on how the relaxation time changes with energy, and not on its length. The second set of values has scattering in proportion to the density of states, which in doped crystals missed measurements by more, nearly always falling short, and sometimes had the wrong sign.", "The highest power factor is sought among the dopings of 10¹⁷ to 10²¹ per cm³ that give the coefficient the carriers' own sign, and leave the Fermi level within 0.5 eV of the gap.", "Doping only moves the Fermi level in the static crystal's bands, which is crude at 10²¹ per cm³. Phonon drag and polarons are left out, and whether the crystal can be so doped or so heated isn't calculated.", "The remaining notes are on the crystal's structure and ground state.", "Without spin–orbit coupling, a narrow gap in r²SCAN+rVV10 of a compound of Sb, Te, Hg or Tl can be too wide as well as too narrow."], "caution": "Some of these results are doubtful; see the notes after them.", "structure": {"origin_choice": 2, "cell": {"a": 4.563, "c": 9.161}, "sites": [["Ba", "2c", 0.25, 0.25, 0.3486], ["Au", "2a", 0.75, 0.25, 0], ["Te", "2c", 0.25, 0.25, 0.8128], ["F", "2b", 0.75, 0.25, 0.5]], "relaxed_in": "r²SCAN+rVV10", "starting_structure": "a calculated one from the Alexandria database"}, "values": {"net_doping_per_cm3": [1e+18, 1e+19, 1e+20, 1e+21], "seebeck_coefficient_microvolt_per_K": {"300 K": [-438, -245, -87, null], "600 K": [-523, -327, -142, -42], "900 K": [-427, -371, -182, -63]}, "seebeck_coefficient_with_scattering_by_density_of_states_microvolt_per_K": {"300 K": [-386, -196, -64, null], "600 K": [-479, -284, -113, 23], "900 K": [-463, -331, -145, 18]}, "seebeck_coefficient_by_axis_microvolt_per_K": {"a": {"300 K": [-439, -247, -88, null], "600 K": [-526, -329, -143, -38], "900 K": [-425, -372, -183, -58]}, "c": {"300 K": [-406, -211, -27, null], "600 K": [-465, -267, -74, -129], "900 K": [-498, -328, -156, -166]}}, "conductivity_over_relaxation_time_1e18_per_ohm_m_s": {"300 K": [0.061, 0.61, 5.7, null], "600 K": [0.057, 0.57, 5.4, 34], "900 K": [0.071, 0.53, 5.0, 32]}, "conductivity_over_relaxation_time_by_axis_1e18_per_ohm_m_s": {"a": {"300 K": [0.087, 0.86, 8.3, null], "600 K": [0.083, 0.82, 7.9, 49], "900 K": [0.1, 0.77, 7.4, 46]}, "c": {"300 K": [0.0095, 0.091, 0.5, null], "600 K": [0.0061, 0.059, 0.38, 4.4], "900 K": [0.0053, 0.042, 0.32, 4.3]}}, "undoped_seebeck_coefficient_microvolt_per_K": {"600 K": -191, "900 K": -132}, "undoped_seebeck_coefficient_with_scattering_by_density_of_states_microvolt_per_K": {"600 K": -491, "900 K": -354}, "undoped_seebeck_coefficient_by_axis_microvolt_per_K": {"a": {"600 K": -177, "900 K": -125}, "c": {"600 K": -774, "900 K": -526}}, "undoped_conductivity_over_relaxation_time_1e18_per_ohm_m_s": {"600 K": 0.0016, "900 K": 0.043}, "undoped_conductivity_over_relaxation_time_by_axis_1e18_per_ohm_m_s": {"a": {"600 K": 0.0024, "900 K": 0.063}, "c": {"600 K": 0.00011, "900 K": 0.0023}}, "undoped_carriers_of_each_sign_per_cm3": {"600 K": 1.8e+16, "900 K": 5.1e+17}, "fermi_level_above_the_conduction_band_bottom_eV": {"300 K": [-0.07, 0.0, 0.11, null], "600 K": [-0.19, -0.07, 0.09, 0.49], "900 K": [-0.32, -0.15, 0.06, 0.46]}, "conductivity_mass_in_electron_masses": {"300 K": [0.46, 0.46, 0.5, null], "600 K": [0.49, 0.5, 0.52, 0.83], "900 K": [0.53, 0.54, 0.56, 0.87]}, "seebeck_mass_in_electron_masses": {"300 K": [0.65, 0.65, 0.65, null], "600 K": [0.63, 0.63, 0.61, 0.71], "900 K": [0.61, 0.6, 0.59, 0.72]}, "highest_power_factor_over_relaxation_time_1e10_W_per_m_K2_s": {"300 K": 4.8, "600 K": 11, "900 K": 17}, "doping_at_that_power_factor_per_cm3": {"300 K": 4e+19, "600 K": 8e+19, "900 K": 1e+20}, "seebeck_coefficient_at_that_power_factor_microvolt_per_K": {"300 K": -135, "600 K": -159, "900 K": -164}, "gap_of_these_bands_eV": 0.85}, "ground_state": {"method": "r²SCAN+rVV10", "program": "dft", "energy_above_hull_meV_per_atom": 56, "magnetic_order": "none"}, "notes_on_the_results": {"notes": ["The undoped crystal's own electrons and holes change the coefficient by 10 μV/K or more up to 10¹⁸ per cm³ at 900 K, and the second set's often at heavier doping and lower temperature too. Those values hang on the gap, and on giving electrons and holes the same relaxation time. r²SCAN usually makes a gap too narrow. HSE06 gives these bands a gap of 1.33 eV.", "The bands have a gap of 0.85 eV, against a gap of 0.90 eV without spin–orbit coupling.", "Within 0.3 eV of their bottom, the conduction bands have minima at Γ (one valley).", "The sums count the calculated bands' states within 1.2 eV of the band edges, with BoltzTraP2's limit on the Fermi function's argument (fd._FD_XMAX) set to 60. For the second set, our script finds the mean squared velocity at each energy in bins of 0.005 meV, on up to eight randomly shifted k-meshes.", "BoltzTraP2 interpolated the bands from 174 k-points that symmetry leaves distinct, and misses further points near the edges by about 1 meV. The crystal's lattice planes lie up to 9.2 Å apart, so each k-point near a band edge was put on a line of 12 across the zone, at right angles to those planes. As a check, the sums were repeated with lines of half as many, and with a Fourier series that is smoother from one line to the next, each time with other random shifts. That changes the given tables of Seebeck coefficients and conductivities by 1% or less, with a coefficient's size taken as at least 86 μV/K and at most 500.", "The undoped values hang on the gap, and the coefficient above all on the assumption that electrons and holes have the same relaxation time. At 600 K they hold only for a perfect crystal, since a real one's defects can outnumber so few carriers. At 300 K so few carriers cross the gap that they aren't given.", "A null Seebeck coefficient at one doping is where the Fermi level would lie over 0.5 eV beyond the gap, which wasn't calculated.", "The values without an axis are for grains of all orientations side by side. It can conduct under 5% as well along c as it does at best, so the coefficient there is of little use, and a few carriers of the other sign can set it."]}, "run_times": {"this_property": ["r²SCAN single point, 2 runs (8 atoms): 6 s (75 k-points) and 9 s (192 k-points) on 4 vCPUs (Intel Xeon).", "r²SCAN single point with band energies, 6 runs (8 atoms, 128 k-points): from 9 s (bands at 3 k-points) to 19 s (bands at 72 k-points) on 4 vCPUs, summing to 67 s.", "r²SCAN+SOC single point with band energies, 3 runs (8 atoms, 100 k-points): from 8 s (bands at 50 k-points) to 17 s (bands at 43 k-points) on 16 vCPUs, summing to 38 s.", "r²SCAN+SOC single point with band energies (8 atoms, 100 k-points, bands at 81 k-points): 3.8 min on 4 vCPUs (Intel Xeon).", "BoltzTraP2, band interpolation and Boltzmann transport, 3 runs (8 atoms, 6 bands): from 11 s (174 irreducible k-points) to 12 s (136 irreducible k-points) on 4 vCPUs (AMD EPYC), summing to 34 s.", "BoltzTraP2, band interpolation and search for valleys (8 atoms, 6 bands, 99 irreducible k-points): 2 s on 4 vCPUs (Intel Xeon).", "Together these used 33 vCPU-minutes."]}}